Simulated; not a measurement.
{"formula": "LaTiSiO5", "space_group": "C2/c", "property": "electronic permittivity and Born charges", "method": {"name": "HSE06 perturbation theory, with the ions held, on the structure from r²SCAN+U (U = 1.4 eV on Ti), in its magnetic order", "program": "dft", "known_error": "In our tests of HSE06 on 15 magnetic insulators, beside four in which it gave no value or didn't finish, the electronic permittivity was typically 6% from the measured one, and no crystal's mean error was much over 10%, except in two compounds of Eu, whose values were 20 and 51% too high."}, "notes": ["The indices and the reflectance, at normal incidence, hold well below the gap and above the vibrations, and the polarisability is by Clausius and Mossotti's relation. A single permittivity is a mean over directions, and the single index and the reflectance follow from the mean electronic permittivity. The principal indices are listed lowest first, and the birefringence is their spread.", "Tensors have x along a and y in the plane of a and b, and a Born tensor is that of the atom at its site's listed position, with a row for each direction of the field. An element's sites are numbered in the structure's order.", "The structure's stability wasn't tested in HSE06.", "The remaining notes are on the crystal's structure and ground state.", "r²SCAN+U can choose the wrong magnetic order, or give one to a crystal that really has none.", "A U can give moments to a compound with one d electron that really has none, as it does the metal SrVO₃, and VO₂, whose ions really pair."], "structure": {"cell": {"a": 6.694, "b": 9.146, "c": 6.986, "beta": 111.29}, "sites": [["La", "4e", 0, 0.337, 0.25], ["Ti", "4a", 0, 0, 0], ["Si", "4e", 0, 0.6827, 0.25], ["O", "4e", 0, 0.0803, 0.25], ["O", "8f", 0.1101, 0.2145, 0.6234], ["O", "8f", 0.1692, 0.4257, 0.919]], "relaxed_in": "r²SCAN+U (U = 1.4 eV on Ti)", "starting_structure": "a calculated one from the Open Quantum Materials Database"}, "values": {"electronic_permittivity": 3.7, "refractive_index": 1.92, "principal_refractive_indices": [1.878, 1.939, 1.955], "birefringence": 0.077, "reflectance_below_the_gap": 0.1, "electronic_polarisability_Å3_per_formula_unit": 11.3, "electronic_permittivity_tensor": [[3.54, 0, -0.07], [0, 3.76, 0], [-0.07, 0, 3.81]], "born_charges_e": [{"site": "La", "mean": 4.18, "tensor": [[4.03, 0, 0.38], [0, 4.77, 0], [0.35, 0, 3.72]]}, {"site": "Ti", "mean": 3.84, "tensor": [[3.22, -0.24, -0.86], [-0.19, 3.36, 0.78], [-0.73, 1.16, 4.95]]}, {"site": "Si", "mean": 3.26, "tensor": [[3.07, 0, -0.03], [0, 3.55, 0], [-0.31, 0, 3.17]]}, {"site": "O1", "mean": -2.81, "tensor": [[-1.66, 0, 1.12], [0, -2.77, 0], [1.09, 0, -4.0]]}, {"site": "O2", "mean": -2.14, "tensor": [[-2.16, 0.33, 0.09], [0.33, -2.26, -0.33], [0.13, -0.31, -2.01]]}, {"site": "O3", "mean": -2.09, "tensor": [[-2.16, -0.37, -0.39], [-0.3, -2.2, -0.11], [-0.34, -0.17, -1.9]]}]}, "ground_state": {"method": "r²SCAN+U", "program": "dft", "energy_above_hull_meV_per_atom": 0, "magnetic_order": "antiferromagnetic"}, "run_times": {"this_property": ["HSE06 single point (32 atoms, 12 k-points, spin-polarised): 6.1 min on 16 vCPUs (Intel Xeon).", "HSE06 DFPT permittivity and Born charges with their ground state (32 atoms, 12 k-points, further k-points of its own for the field's response, spin-polarised): 5.9 min on 32 vCPUs (Intel Xeon).", "Together these used 4.8 vCPU-hours."]}}